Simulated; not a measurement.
{"formula": "Cs4PbBr6", "space_group": "R-3c", "property": "relaxed structure and ground state", "method": {"name": "r²SCAN+D4", "program": "dft", "in_general": "The crystal is relaxed with density functional theory in a plane-wave PAW code, using r²SCAN+D4, with spin. That is r²SCAN, a meta-GGA functional, with the D4 correction for dispersion forces. DFT starts from a learned potential's guess (PET-MAD or PET-OMat) where that lies near the starting structure, and from the starting structure too where the guess goes far. A few collinear magnetic orders are tried wherever a moment survives, and the relaxation keeps the starting symmetry unless such an order lowers it. All this is at 0 K, for perfectly ordered crystals, without zero-point energy, spin–orbit coupling or a Hubbard U. D4 adds an attraction between pairs of atoms, whose strength goes by their elements, their numbers of neighbours and their estimated charges, and a term for triples. For many elements the pairs' strength can change abruptly with the number of neighbours, which put steps of up to 40 meV per atom in the energies of their measured crystals as we scaled the cells. Such steps turned up with Be, Na, Mg, K, Ca, Cr, Mn, Fe, Co, Ni, Rb, Sr, Tc, Ru, Pd, In, Sn, Cs, Ba, Eu, Re, Os, Tl and Pb, though seldom with some of them. Smaller ones, of up to about 7 meV per atom, also turned up with some of the other elements, most often Mo and W.", "caveats": ["Spin–orbit coupling, which is left out, may narrow this gap. In our tests on 186 insulators with lead, pooled over methods from PBE and r²SCAN to hybrids and G₀W₀, it took 0.3 eV off the gap in the median, and up to 1.4."]}, "notes": ["The dispersion term of r²SCAN+D4 can change abruptly with an atom's number of neighbours. As we scaled measured crystals' cells, this put steps of up to 5 meV per atom in the energies of some with Cs, and of up to 13 meV per atom in the energies of some with Pb. We didn't check this crystal or its elements' references for such a step. One could make its cell and energy wrong."], "values": {"volume_Å3_per_atom": 43.01, "density_g_per_cm3": 4.28, "formation_energy_eV_per_atom": -1.796, "band_gap_eV": 4.28, "least_direct_gap_eV": 4.28, "magnetic_order": "none"}, "structure": {"cell": {"a": 13.744, "c": 17.354}, "sites": [["Cs", "6a", 0, 0, 0.25], ["Cs", "18e", 0.3761, 0, 0.25], ["Pb", "6b", 0, 0, 0], ["Br", "36f", 0.0291, 0.1932, 0.3983]], "relaxed_in": "r²SCAN+D4", "starting_structure": "a measured one from the Crystallography Open Database", "before_relaxation": {"space_group": "R-3c", "cell": {"a": 13.722, "c": 17.299}, "sites": [["Cs", "6a", 0, 0, 0.25], ["Cs", "18e", 0.3751, 0, 0.25], ["Pb", "6b", 0, 0, 0], ["Br", "36f", 0.029, 0.1926, 0.3985]]}}, "measured": ["Measured at an unlisted temperature: a = 13.722 Å and c = 17.299 Å (Chemistry of Materials, 2017; COD 4002857). The relaxed volume is 0.6% larger. In the measured cell, the relaxed fractional coordinates put every atom within 0.02 Å of its measured place."], "notes_on_the_results": {"notes": ["Relaxed Cs₄PbBr₆: space group R-3c, 22 atoms in the primitive cell, 43.01 Å³ per atom, 4.28 g/cm³", "Neighbours: Cs1 has 6 Br at 3.57 Å [distorted CsBr₆ trigonal prism]. Cs2 has 8 Br at 3.70 to 3.82 Å. Pb has 6 Br at 3.04 Å [PbBr₆ octahedron]. Br has 1 Pb at 3.04 Å and 5 Cs at 3.57 to 3.82 Å.", "Formation energy: −1.796 eV per atom, from bcc Cs (space group Im-3m), fcc Pb (space group Fm-3m) and solid Br₂ (space group Cmce).", "Magnetism: no moments survive from a start with parallel spins.", "Band gap (r²SCAN+D4): 4.28 eV, direct, at Γ. The valence bands are as high at the zone-boundary point k = (0, 0, 1.5), to within 0.01 eV. Spin–orbit coupling, which is left out, may narrow this gap. In our tests on 186 insulators with lead, pooled over methods from PBE and r²SCAN to hybrids and G₀W₀, it took 0.3 eV off the gap in the median, and up to 1.4. Here k is in the reciprocal axes of the conventional cell."]}, "run_times": {"this_calculation": ["The learned potential PET-MAD, first guess at the structure, which DFT may not use (22 atoms): 13 s on 4 vCPUs (AMD EPYC).", "r²SCAN+D4 single point (22 atoms, 3×3×3 k-mesh, spin-polarised): 29 s on 16 vCPUs (Intel Xeon).", "r²SCAN+D4 relaxation, 2 runs (22 atoms): 9 s (54 k-points, 2 steps) and 10 s (3×3×3 k-mesh, 5 steps) on 16 vCPUs.", "r²SCAN+D4 single point with band energies, 2 runs (22 atoms, 3×3×3 k-mesh): 10 s (bands at 24 k-points) and 10 s (bands at 6 k-points) on 16 vCPUs.", "Together these used 19 vCPU-minutes."]}}